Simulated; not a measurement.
{"formula": "Cu3NbS4", "space_group": "P-43m", "property": "relaxed structure and ground state", "method": {"name": "LAK", "program": "VASP 6.6.1", "in_general": "The crystal is relaxed with density functional theory in VASP, a plane-wave PAW code, using LAK, a meta-GGA functional, with spin. DFT starts from a learned potential's guess (PET-MAD or PET-OMat) where that lies near the starting structure, and from the starting structure too where the guess goes far. A few collinear magnetic orders are tried wherever a moment survives, and the relaxation keeps the starting symmetry unless such an order lowers it. All this is at 0 K, for perfectly ordered crystals, without zero-point energy, spin–orbit coupling, a Hubbard U or long-range dispersion forces. VASP gives the energies, forces and stresses, and our own optimiser moves the atoms and the cell, with the stress corrected for the finite cutoff."}, "values": {"volume_Å3_per_atom": 21.89, "density_g_per_cm3": 3.9, "formation_energy_eV_per_atom": -0.777, "band_gap_eV": 1.87, "least_direct_gap_eV": 2.27, "magnetic_order": "none"}, "structure": {"cell": {"a": 5.595}, "sites": [["Cu", "3c", 0, 0.5, 0.5], ["Nb", "1b", 0.5, 0.5, 0.5], ["S", "4e", 0.2604, 0.2604, 0.2604]], "relaxed_in": "LAK", "starting_structure": "a measured one from the Crystallography Open Database", "before_relaxation": {"space_group": "P-43m", "cell": {"a": 5.5}, "sites": [["Cu", "3c", 0, 0.5, 0.5], ["Nb", "1b", 0.5, 0.5, 0.5], ["S", "4e", 0.2574, 0.2574, 0.2574]]}}, "measured": ["Measured at 294 K: a = 5.500 Å (Kars et al., Acta Crystallographica E, 2005; COD 2206580). The relaxed volume is 5.3% larger. In the measured cell, the relaxed fractional coordinates put every atom within 0.03 Å of its measured place."], "notes_on_the_results": {"notes": ["Relaxed Cu₃NbS₄: space group P-43m, 8 atoms in the primitive cell, 21.89 Å³ per atom, 3.90 g/cm³", "Neighbours: Cu has 4 S at 2.39 Å and 2 Nb at 2.80 Å [CuS₄ tetrahedron, angles 105 to 112°]. Nb has 4 S at 2.32 Å and 6 Cu at 2.80 Å [NbS₄ tetrahedron]. S has 1 Nb at 2.32 Å and 3 Cu at 2.39 Å. The shortest Cu–Cu distance is 3.96 Å.", "Formation energy: −0.777 eV per atom, from fcc Cu (space group Fm-3m), bcc Nb (space group Im-3m) and orthorhombic S₈ (space group Fddd).", "Magnetism: no moments survive from a start with parallel spins.", "Band gap (LAK): 1.87 eV, indirect, from R to X. The least direct gap is 2.27 eV, at a point near k = (0.5, 0.5, 0.3). Here k is in the reciprocal axes of the conventional cell."]}, "run_times": {"this_calculation": ["VASP, LAK single point, 2 runs (8 atoms): 81 s (32 k-points, spin-polarised, light settings) and 1.8 min (108 k-points) on 4 vCPUs (AMD EPYC).", "The learned potential PET-OMat, finite-difference Hessian to precondition DFT's relaxation (8 atoms): 9 s on 4 vCPUs (AMD EPYC).", "VASP, LAK relaxation (8 atoms, 32 k-points, 4 steps): 4.1 min on 4 vCPUs (AMD EPYC).", "VASP, LAK single point with band energies (8 atoms, 54 k-points, bands at 72 k-points): 6.0 min on 4 vCPUs (AMD EPYC).", "Together these used 53 vCPU-minutes."]}}